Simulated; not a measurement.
{"film": "amorphous InGaZnO₄", "defect": "one added H", "series": "Added H atoms in amorphous InGaZnO₄, from site to site", "method": "Plane-wave PAW DFT in our DFT code, at the one k-point (¼, ¼, ¼) and at the film's own fixed lattice. r²SCAN found the structures, with the middle of a smooth cutoff at 330 eV in the searches and then at 540 eV. HSE06, DD-PBE0 and HISS are single points at those structures, at 510 eV. DD-PBE0 has 1/ε∞ = 0.276 of exact exchange, by the film's calculated ε∞, and HISS is a double range-separated hybrid. An even number of electrons was relaxed without spin, and then tested for a lower magnetic state in r²SCAN, but in the hybrids only at saddles with a narrow gap. \"HSE06, relaxed\" is no single point, but has each structure converged again in HSE06. At each charge DFT relaxed starting structures about the site, and for a full shell that stayed there a learned potential proposed more. The lowest form at the site was taken, which needn't be the lowest in the cell. Where hops were searched, it then settled, step by step, into any lower minimum that it reaches with its electrons kept, either over less than 0.2 eV or, if that minimum is no hop away, by a way no higher than its lowest hop. Values are for the settled form unless they say otherwise. H was searched throughout one sphere, of radius 3.5 Å about an O, so its forms lie at different places. At +1 it's a hydroxyl. At −1 it was searched as H⁻ on metal, and separately as a hydroxyl beside two electrons that metals trap within 4.2 Å of the H, and a level takes the lower of those in each method unless it says otherwise. That second search mostly began by drawing two metals together as the O between them made way. It had no learned potential, hops or settling, so how fast its form arises is unknown, and charge 0 wasn't started from it. A formation energy has the Fermi level at the conduction edge, counts O from ½O₂ and H from ½H₂ at rest, and has Kumagai and Oba's correction for a charge's images. A level (q/q′) is the Fermi level at which those charges tie. Levels are counted from the same method's conduction edge in the perfect cell, with its atoms at rest, so a negative one is in the gap and a positive one in the band. That edge is at Γ, from a 2×2×2 mesh. Electrons that spread over more than a quarter of the atoms are the band's, and give no value. Atoms' shares and charges, lengths and harmonic wavenumbers are r²SCAN's. A free energy adds the ideal gas and three modes for each atom that comes or goes, and no other change in the film's vibrations or edges. To see whether the glass itself had relaxed, each full shell's form was undone, with any missing O put back in the best of up to 25 holes. A form one hop away wasn't, and may include such a gain. It's the end of one of the lowest few hops, and others may end lower. In, Ga and Zn count as bonded to O within 2.65, 2.35 and 2.5 Å, and to H within 2.45, 2.2 and 2.25. A bond to O is broken or made if it passes that by 0.15 Å on both sides. Coordinates are in Å from the O, the vacant site, the H or the middle of two H.", "film's_making": "The film is modelled by 8 cubic, periodic and stoichiometric cells of 168 atoms, with no surface and no hydrogen of their own. A learned potential cooled each from a melt, at 10 K/ps from 1,900 to 700 K, at no pressure. r²SCAN relaxed the cells to zero pressure, though a cube keeps a shear stress of about 1 GPa, and aged them: it put a vacancy (neutral, and +2) or a proton at each O, or a hydride beside each metal atom, relaxed, undid that and relaxed again, and kept any form that was over 0.04 eV lower with no O–O or metal–metal bond. A wider search can still find lower ones. A sputtered or ALD film isn't made so, and its structure may differ.", "known_errors": "At 34 sites r²SCAN's search was repeated with twice the effort and another seed. Of their 60 forms, 49 kept their energy within 0.05 eV. Seven came out lower, by up to 0.4 eV (about 30% of r²SCAN's gap), and four higher, by up to 0.75. Forms in five compositions were relaxed again in cells eight times as large, in r²SCAN at the lower cutoff and with no new search. Some bare vacancies then gave their electrons to the band, and fell by 0.4 to 1.5 eV (30% of r²SCAN's gap or more), so the small cell can hold forms that a film wouldn't. They were all three neutral ones whose filled level lay within 0.3 eV of the conduction edge, three of 13 from there to 0.7, and seven of nine at +1 within 0.6, but none of 13 deeper forms. With electrons kept at the defect, 39 levels moved by 0.05 eV (root mean square; 4% of that gap), and 81 formation energies by 0.06, but 20 others, in which more than five atoms move over 0.5 Å, by 0.18 (15%). At the same structures, 16 r²SCAN levels differed in VASP by 0.04 eV, and 40 formation energies by 0.07 (root mean squares; 3 and 5% of the gap). From each method's conduction edge, 29 levels lay on average 0.57 eV higher in r²SCAN than in the RPA with G₀W₀'s edge, and 0.40 higher in HSE06 (19 and 14% of G₀W₀'s gap). DD-PBE0's and HISS's differed from the RPA's by 2 and 5% of it (root mean squares), though their gaps are 17% wider. Those tests were made before the hydroxyl was searched at −1. With about twice the starts its energy stayed within 0.05 eV at 17 of 24 sites, fell at six, by up to 0.3 eV (about 25% of r²SCAN's gap), and rose at one, by 0.4. A site then also starts from the whole cell's other minima, which lowered about one in eight, by a median of 0.3 eV and up to 1.2. Others may be missed by as much. In cells eight times as large, 20 forms with two electrons trapped beside one H were relaxed again too. Five of the nine whose filled level lay over r²SCAN's conduction edge or within 0.3 eV of it gave them to the band, but none of 11 deeper ones. With their electrons kept, their levels moved by 0.05 eV (root mean square; 3% of r²SCAN's gap). With the hydroxyl, 13 r²SCAN levels differed in VASP by 0.02 eV (2% of the gap), and 11 lay on average 0.57 eV over the RPA's, HSE06's 0.36 over, DD-PBE0's 0.04 under and HISS's 0.06 over (19, 12, 1 and 2% of G₀W₀'s gap). The correction for images puts its whole charge at the H, which by a model of two point charges lowers its level by about 0.02 eV.", "lab_check": "We found no measured thermodynamic level or formation energy of this defect in an amorphous film, so those and their trends with composition are unchecked. r²SCAN and HSE06 make H a shallow donor in crystalline ZnO, In₂O₃ and β-Ga₂O₃, as H or muonium is observed to be, while DD-PBE0 and HISS put its (+1/−1) level 0.3 eV under β-Ga₂O₃'s conduction edge. In dense amorphous InGaZnO₄ each method makes the lowest H⁺ stabler than the lowest H⁻ up to the conduction edge, in all eight cells, and in HSE06 no neutral atom was stable at any of 58 sites, as measured carriers and muons imply. A hydroxyl beside two trapped electrons, which was searched after that check, is stabler than the cell's lowest H⁺ at the edge in one of them in DD-PBE0 and HISS, and in none in r²SCAN or HSE06. With no bar set, H⁻'s filled level there (at the 50 or so sites where it stood out from the valence band) was on average 27% shallower in HSE06 than a measured state that grows with H but may be OH's, and 3 to 6% deeper in HISS and DD-PBE0. Five of hydrogen's harmonic wavenumbers in crystalline ZnO and In₂O₃ were 5.3% from measured ones in r²SCAN (root mean square, with the stretches' anharmonicity taken out), which just misses our bar of 5%. HSE06's gap of amorphous InGaZnO₄ is 21% under measured ones, and DD-PBE0's and HISS's are 8 to 9% over.", "cell": {"atoms": "In24 Ga24 Zn24 O96", "side_Å": 12.75, "film's_density_g/cm³": 5.84}, "site": "cell 6, site 132, an O that was chosen at random, apart from its cell's others", "cell's_gap_eV": {"r²SCAN": 1.39, "HSE06": 2.47, "DD-PBE0": 3.43, "HISS": 3.43, "HSE06, relaxed": 2.52}, "calculated_static_permittivity_in_the_correction": 13.1, "charges": [{"charge": "+1", "starting_structures": "55, of which 15 went to another place or bonding", "hydrogen_is": "a hydroxyl", "hydrogen": [{"nearest_O_Å": 0.971, "next_O_Å": 2.13, "between_those_O_Å": 2.72, "nearest_O's_metals": "Ga at 1.89 Å (4 O), Zn at 2.01 Å (5 O)", "Bader_charge_e": 0.58}], "from_the_chosen_site_Å": 3.67, "film's_change": {"furthest_move": "Ga by 0.39 Å", "bonds_broken": "1 Ga–O"}, "atoms_within_3.5_Å_xyz": "H 0.00 0.00 0.00; O -0.28 -0.93 0.00; O -0.77 1.24 1.56; Zn -1.49 -0.56 1.56; Ga -0.89 -1.52 -1.69; O 2.50 0.20 -0.02; O -0.10 2.01 -1.71; In 1.51 0.79 -2.09; Ga 2.20 -1.38 0.91; O 0.72 -1.14 -2.51; In -0.68 2.82 0.14; O 1.09 -2.00 2.25; O -2.35 -0.60 -2.23; O 1.28 3.07 0.90; O -3.35 0.05 0.81", "H's_wavenumbers_cm⁻¹": [3640, 910, 682], "formation_energy_eV": {"r²SCAN": -0.87, "HSE06": -0.71, "DD-PBE0": -0.34, "HISS": -0.44, "HSE06, relaxed": -0.69}, "of_which_the_images'_correction_in_r²SCAN_eV": 0.1, "a_lower_form_one_hop_away": {"hop": "the proton moves to another O", "barrier_in_r²SCAN_eV": 0.28, "formation_energy_eV": {"r²SCAN": -1.18, "HSE06": -1.02, "DD-PBE0": -0.63, "HISS": -0.69, "HSE06, relaxed": -1.0}}, "to_add_for_a_free_energy_eV": {"for its H, against 0.05 bar of H₂": {"100 °C": 0.44}}}, {"charge": "0", "searched_without": "any start from the hydroxyl beside trapped electrons, which with one electron may be a form too, and the lowest", "starting_structures": "2, of which 1 gave electrons to the conduction band", "hydrogen_is": "H on metal", "hydrogen": [{"nearest_O_Å": 2.26, "its_metals": "Zn at 1.73 Å (4 O), Zn at 1.76 Å (4 O), In at 2.35 Å (5 O)", "Bader_charge_e": -0.22}], "from_the_chosen_site_Å": 2.26, "film's_change": {"furthest_move": "O by 0.23 Å"}, "formation_energy_eV": {"r²SCAN": 2.08, "HSE06": 2.46, "DD-PBE0": 2.51, "HISS": 2.68, "HSE06, relaxed": 2.41}}, {"charge": "−1", "searched_as": "H⁻ on metal", "starting_structures": "45, of which 5 went to another place or bonding and 10 gave electrons to the conduction band", "hydrogen_is": "H on metal", "hydrogen": [{"nearest_O_Å": 2.397, "its_metals": "Zn at 1.68 Å (4 O), Zn at 1.79 Å (4 O), In at 2.16 Å (5 O)", "Bader_charge_e": -0.47}], "from_the_chosen_site_Å": 2.32, "film's_change": {"furthest_move": "O by 0.45 Å"}, "atoms_within_3.5_Å_xyz": "H 0.00 0.00 0.00; Zn 1.12 1.06 -0.65; Zn -1.59 0.76 -0.32; In -0.02 -1.68 -1.35; O 1.95 -0.75 -1.18; O -1.82 0.25 1.62; Zn -0.38 -1.06 2.18; O -1.90 -0.82 -1.42; O -0.53 2.50 -0.63; O -0.27 -2.53 0.80; O 1.56 -0.38 2.21; O 1.65 2.19 0.90; In 2.99 -0.81 0.66; Ga 1.47 1.47 2.59; O 1.68 1.78 -2.40", "H's_wavenumbers_cm⁻¹": [1464, 1137, 801], "highest_filled_Kohn–Sham_level_with_over_8%_on_H,_where_near_or_over_the_valence_edge_eV": {"r²SCAN": -0.81, "HSE06": -1.75, "DD-PBE0": -2.67, "HISS": -2.55, "HSE06, relaxed": -1.79}, "formation_energy_eV": {"r²SCAN": 1.28, "HSE06": 1.18, "DD-PBE0": 0.77, "HISS": 0.83, "HSE06, relaxed": 1.14}, "of_which_the_images'_correction_in_r²SCAN_eV": 0.1, "to_add_for_a_free_energy_eV": {"for its H, against 0.05 bar of H₂": {"100 °C": 0.33, "250 °C": 0.45}}}, {"charge": "−1", "searched_as": "a hydroxyl beside two trapped electrons", "starting_structures": "100, of which 59 gave electrons to the conduction band, 10 went to another place or bonding and 4 trapped their charge elsewhere in the film", "hydrogen_is": "a hydroxyl", "hydrogen": [{"nearest_O_Å": 0.992, "next_O_Å": 1.69, "between_those_O_Å": 2.63, "nearest_O's_metals": "Ga at 1.93 Å (3 O), In at 2.62 Å (6 O)", "Bader_charge_e": 0.59}], "trapped_electrons": {"of_the_highest_filled_level": "Zn with 3 O has 14% (and gains 0.48 e), Ga with 3 O has 14% (and gains 0.62 e), Zn with 4 O has 9% (and gains 0.13 e)", "closest_of_those_metals": "Zn–Ga at 2.50 Å, against 3.06 in the perfect film"}, "from_the_chosen_site_Å": 2.73, "film's_change": {"furthest_move": "O by 1.93 Å", "move_over_0.5_Å": "1 O and 1 Ga", "bonds_broken": "1 In–O, 1 Ga–O and 1 Zn–O", "bonds_made": "1 In–O and 1 Zn–O"}, "atoms_within_3.5_Å_xyz": "H 0.00 0.00 0.00; O -0.77 0.51 -0.37; O 0.87 -0.99 1.05; Ga -1.94 -1.03 -0.22; Zn 0.26 0.44 2.27; Ga 2.40 -1.14 0.01; Ga 1.28 1.12 -2.16; In 0.00 2.99 -0.04; O 2.46 -0.32 -1.67; O 1.92 2.22 -0.71; O -2.12 -1.51 1.56; O 0.89 2.30 1.84; O 0.13 -0.02 -3.14; Zn 2.68 1.70 1.04; O 0.59 -2.61 -2.11; Zn -1.06 -1.83 -2.68; O -0.13 2.54 -2.30", "H's_wavenumbers_cm⁻¹": [3181, 1130, 852], "trapped_electrons'_Kohn–Sham_level_eV": {"r²SCAN": -0.5, "HSE06": -1.21, "DD-PBE0": -2.09, "HISS": -1.86, "HSE06, relaxed": -1.21}, "formation_energy_eV": {"r²SCAN": 2.35, "HSE06": 2.22, "DD-PBE0": 1.83, "HISS": 2.02, "HSE06, relaxed": 2.16}, "of_which_the_images'_correction_in_r²SCAN_eV": 0.08, "to_add_for_a_free_energy_eV": {"for its H, against 0.05 bar of H₂": {"100 °C": 0.44}}, "relaxed_at_+1,_in_r²SCAN_at_the_lower_cutoff": {"over_the_form_given_at_+1_eV": 2.1, "film's_furthest_atom_from_its_first_place_Å": 1.59}}], "level_(+1/−1)_from_the_conduction_edge_eV": {"r²SCAN": 1.08, "HSE06": 0.95, "DD-PBE0": 0.55, "HISS": 0.63, "HSE06, relaxed": 0.92}, "that_level_with_each_form_at_−1_eV": {"searched as H⁻ on metal": {"r²SCAN": 1.08, "HSE06": 0.95, "DD-PBE0": 0.55, "HISS": 0.63, "HSE06, relaxed": 0.92}, "searched as a hydroxyl beside two trapped electrons": {"r²SCAN": 1.61, "HSE06": 1.46, "DD-PBE0": 1.08, "HISS": 1.23, "HSE06, relaxed": 1.42}}, "that_level_with_the_lower_forms_one_hop_away_eV": {"r²SCAN": 1.23, "HSE06": 1.1, "DD-PBE0": 0.7, "HISS": 0.76, "HSE06, relaxed": 1.07}, "stable_charge_at_the_conduction_edge,_before_any_hop": {"r²SCAN": "+1", "HSE06": "+1", "DD-PBE0": "+1", "HISS": "+1", "HSE06, relaxed": "+1"}, "those_methods_agree_on_it": true, "repeats": [{"method": "r²SCAN in VASP 6.6.1, with its usual PAW potentials (In_d, Ga_d, Zn, O and H), at 600 eV and at the same k-point and structures. Where a filled level lies within 0.5 eV of the conduction edge, the lower of a singlet and a triplet is taken. A charged cell's PBEsol start warns of BRMIX, as it begins from neutral atoms. The gases, the alignment, the gap and the edge are VASP's own, the last two from a run at Γ alone.", "cell's_gap_eV": 1.35, "formation_energy_by_charge,_with_the_first_form_at_−1_eV": {"+1": -0.81, "−1": 1.29}, "level_(+1/−1)_with_the_first_form_at_−1,_from_the_conduction_edge_eV": 1.05}], "notes": ["At charge +1, it settled outside the places or the bonding that were searched, and the values are for where it went.", "In the second form at −1, a start whose charge was trapped further off, and so doesn't count as this defect's, lay 0.2 eV lower in the search."], "note_on_the_runs": "A run of rough relaxations has up to four, with the time of all and the steps of the longest.", "run_times": ["rough r²SCAN relaxations of a search, in our DFT code, 46 runs (168 to 169 atoms): 53 to 1,936 s each on 4 vCPUs (AMD EPYC, Intel Xeon).", "relaxations with a learned potential, and not DFT, 2 runs (169 atoms): 7 to 9 s each on one shared H100.", "rough r²SCAN relaxations of a search, in our DFT code, 13 runs (168 to 169 atoms): 51 to 305 s each on 8 vCPUs (AMD EPYC).", "r²SCAN relaxation and single point, in our DFT code, 4 runs (169 atoms): 233 to 403 s each on 8 vCPUs (AMD EPYC, Intel Xeon).", "single points in HSE06, DD-PBE0, HISS, with the search for lower states, in our DFT code, 4 runs (168 to 169 atoms): 39 to 143 s each on one H200.", "HSE06 relaxation and single point, in our DFT code, 4 runs (168 to 169 atoms): 20 to 44 s each on one H200.", "r²SCAN force constants by finite differences, in our DFT code, 3 runs (169 atoms): 194 to 757 s each on 8 vCPUs (AMD EPYC, Intel Xeon).", "the molecule H₂ in each method, in our DFT code (2 atoms): 114 s on 8 vCPUs (AMD EPYC).", "single points in HSE06, DD-PBE0, HISS, with the search for lower states, in our DFT code (169 atoms): 43 s on one H100.", "HSE06 relaxation and single point, in our DFT code (169 atoms): 35 s on one H100.", "r²SCAN relaxation and single point, in our DFT code (168 atoms): 17 s on one H100.", "single points in r²SCAN, HSE06, DD-PBE0, HISS, with the search for lower states, in our DFT code (168 atoms): 146 s on one H100.", "single points in HSE06, with the search for lower states, in our DFT code (168 atoms): 40 s on one H100."]}